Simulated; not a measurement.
{"material": "amorphous SiO₂/largely crystalline HfO₂ with an oxide layer of 75% Dy and 25% Sr", "family": "dipole layers between amorphous silica and largely crystalline hafnia", "design": {"dopant": "Dy", "codopant": "Sr", "share": 25}, "added_cations_1e14_per_cm2": {"Dy": 5.44, "Sr": 1.81}, "method": "Learned potentials made this structure. NEP89 quenched the two films, and PET-MAD relaxed them, and then, with every mass set to 25 u, melted the middle of the stack at 5000 K, held it at 3200 K for 4.5 ps, cooled it to 1400 K in 9 ps and then to 100 K, and relaxed it. r²SCAN in our DFT code at 500 eV (PAW, Γ point, dipole correction) then relaxed it for up to 12 steps, towards 0.12 eV/Å. Atoms tagged 0 stayed where the potentials put them, and those tagged 2 moved as one body. The undoped stacks' and crystalline oxides' values were calculated beforehand in our DFT code, with the same PAW files. A threshold shift is the vacuum step of a blank, which is the same stack with a layer of HfO₂, less this stack's. The learned potential is poor for open 4f shells, so it melted Y in place of Dy, and only the DFT relaxation tells the two apart. There Dy is trivalent, with its 4f electrons held in the core, so their levels are left out of the gap.", "check_against_measurements": "This method missed its check: for six elements, differences between mean shifts were 0.32 V off, where 0.25 was allowed and predicting no change gives 0.44. That supports a large change's direction, and not its size. The other quantities are unchecked. Measured with Dy alone, in other stacks: about −0.25 V from a 1 nm cap, of which an unknown share reached the interface (Van Elshocht et al., Journal of Vacuum Science and Technology B 27, 209, 2009). Measured with Sr alone, in other stacks: the most negative of five caps of unknown dose (Kirsch et al., Applied Physics Letters, 2008), whose shifts were 0.25 to 0.6 V in size (Sivasubramani et al., VLSI Symposium 2007).", "limits": "There is no silicon channel, gate metal or fixed charge, and the layer was put at the interface by hand. The potentials have no explicit long-range electrostatics. PET-MAD's energies favour large dipoles more than r²SCAN's do, so it probably exaggerates differences between layers. The slab's free faces can set its gap. The melt's height is fixed by an assumed volume for each oxide, which the added thickness mostly repeats.", "note": "This is one small glass. Its step scatters from glass to glass by 0.6 to 1.2 V, depending on the layer, so only the mean of many is a prediction. A state's shares are as our DFT code divides it among the atoms, and another division would give other shares.", "caution": "Some of these results are doubtful; see the notes after them.", "zero_of_the_shifts": "The blank only adds HfO₂ to HfO₂, which should shift nothing, yet its vacuum step lies 0.26 ± 0.05 V from that of the stack with no layer, for an unknown cause. So the zero of these shifts is unsure by about that much, and those from the blank were mostly more negative than the measured ones.", "threshold_shift_of_all_cells_V": {"mean": -0.654, "standard_error": 0.077, "cells": 128, "mean_from_the_stack_with_no_layer": -0.39}, "r2SCAN": {"vacuum_step_hafnia_less_silica_eV": -0.769, "slab_gap_eV": 4.199, "highest_filled_state_shares": {"Si": 0.0, "O": 0.95, "Hf": 0.02, "Dy": 0.02, "Sr": 0.0}, "lowest_empty_state_shares": {"Si": 0.03, "O": 0.46, "Hf": 0.44, "Dy": 0.05, "Sr": 0.02}, "threshold_shift_V": -1.009, "largest_force_left_eV_per_angstrom": 0.114, "dopants": {"Dy": {"effective_coordination_number": 5.15, "oxygen_bond_angstrom": 2.251, "share_of_its_oxygens_on_Si": 0.39, "share_of_its_oxygens_on_Hf": 0.65}, "Sr": {"effective_coordination_number": 5.37, "oxygen_bond_angstrom": 2.555, "share_of_its_oxygens_on_Si": 0.33, "share_of_its_oxygens_on_Hf": 0.75}}, "Si_O_Si_bridges": 43, "oxygens_on_one_Si": 10, "O_O_bonds": 0}, "structure_from_the_learned_potentials": {"cell_angstrom": [10.5, 10.5, 29.0], "elements": "Si O O Si O O O O O O O O O O Si O O O O Si O Si O Si O O O Si O O Si O Si Si O O O O O Si O O Si Si Si Si Si O O O O O O Si Si O O O Si Si Si Si O O O O O O Si Si O O O O O Hf O O Hf Hf O O O Hf Hf O Hf O Hf O O Hf O O O O O O O O O O Hf Hf O Hf O Hf Hf Hf O O Hf O O O O O O O O Hf O O O O O O Hf O O Hf O Hf Hf O Hf O Hf Hf Hf O O O O Dy Dy Dy O Dy Sr O O O O O Dy O Sr O Dy O O", "tags": "0110000011001011011111110101001001100110111010111110011011000011000001101222211212122212221112222212212111211111211122111211212112221111222121221111111111111111111", "positions_angstrom": [[5.218, 5.362, 7.88], [0.824, 6.333, 12.099], [8.678, 3.688, 9.255], [4.324, 3.213, 5.991], [1.137, 1.319, 5.807], [6.629, 0.207, 6.01], [0.399, 10.289, 7.961], [4.559, 6.758, 7.321], [2.84, 3.033, 10.068], [2.042, 1.395, 11.977], [2.836, 3.386, 5.35], [2.194, 7.564, 6.537], [0.757, 8.106, 9.884], [7.838, 1.337, 8.127], [1.456, 3.136, 9.238], [9.45, 6.176, 10.092], [4.456, 1.588, 6.12], [9.066, 9.398, 9.646], [6.282, 7.092, 11.582], [5.931, 4.163, 16.192], [5.592, 5.679, 9.406], [4.35, 9.881, 9.295], [3.43, 0.429, 10.08], [6.042, 2.894, 10.956], [0.028, 6.51, 5.389], [7.483, 9.527, 11.818], [10.154, 7.907, 7.542], [0.003, 7.11, 10.974], [5.563, 3.87, 5.115], [4.366, 4.037, 7.414], [0.437, 1.656, 11.614], [4.326, 9.26, 6.169], [7.028, 4.199, 5.817], [9.672, 4.952, 9.018], [9.932, 0.357, 11.689], [3.38, 8.829, 8.533], [7.637, 2.713, 6.025], [5.36, 9.158, 10.306], [4.734, 2.177, 11.603], [1.472, 2.885, 6.086], [4.043, 5.569, 11.463], [9.698, 8.237, 11.945], [6.06, 8.712, 11.689], [0.607, 7.782, 6.219], [3.992, 8.484, 13.923], [0.201, 0.11, 6.34], [9.004, 9.591, 11.267], [6.35, 4.369, 11.596], [4.384, 4.457, 15.921], [6.273, 2.636, 16.607], [5.14, 9.179, 12.95], [1.792, 2.91, 7.677], [9.182, 0.542, 6.028], [5.546, 5.731, 11.024], [7.628, 2.456, 9.276], [9.522, 5.233, 7.438], [6.06, 2.992, 9.302], [0.442, 2.107, 10.036], [10.381, 8.952, 8.774], [7.81, 1.194, 6.525], [5.103, 0.162, 6.562], [3.623, 8.076, 7.108], [0.72, 4.566, 9.338], [7.464, 2.01, 10.896], [5.194, 0.178, 8.169], [0.514, 9.245, 5.505], [6.644, 5.122, 7.112], [0.252, 3.848, 5.613], [9.777, 5.136, 5.851], [3.279, 1.751, 10.973], [0.028, 2.719, 12.78], [8.309, 4.967, 5.129], [0.103, 1.568, 19.582], [5.43, 8.411, 22.06], [5.431, 5.692, 21.876], [1.933, 6.947, 23.457], [1.932, 5.693, 21.876], [5.02, 2.51, 18.921], [9.048, 5.596, 19.678], [5.428, 1.691, 23.449], [7.155, 4.449, 20.192], [3.678, 0.398, 23.814], [1.84, 9.262, 18.356], [7.179, 9.529, 22.346], [0.18, 4.284, 22.363], [1.927, 3.166, 22.067], [0.124, 8.223, 18.362], [7.177, 2.838, 23.883], [8.927, 1.691, 23.452], [8.93, 3.17, 22.07], [1.795, 6.544, 17.925], [0.385, 1.681, 14.739], [8.478, 1.594, 18.02], [7.179, 8.093, 23.879], [1.923, 0.443, 21.862], [8.934, 5.697, 21.882], [8.927, 0.444, 21.863], [1.932, 8.413, 22.059], [8.814, 1.97, 14.676], [0.178, 2.838, 23.885], [5.428, 0.44, 21.862], [6.23, 4.99, 17.672], [3.68, 4.281, 22.356], [1.815, 0.229, 19.716], [0.178, 4.351, 20.244], [5.582, 5.776, 19.695], [3.681, 8.095, 23.878], [1.741, 5.465, 19.615], [7.088, 3.002, 18.59], [10.394, 2.604, 17.89], [8.812, 9.309, 18.308], [0.19, 6.874, 19.936], [5.431, 6.945, 23.458], [1.502, 4.047, 17.892], [1.83, 6.192, 15.051], [3.705, 10.146, 20.25], [7.177, 0.397, 23.818], [3.683, 5.65, 23.83], [7.083, 9.696, 20.261], [0.464, 8.308, 16.307], [2.314, 1.87, 15.487], [3.681, 9.53, 22.342], [7.456, 6.873, 19.446], [9.554, 6.136, 14.944], [7.181, 5.65, 23.836], [0.663, 10.266, 14.379], [8.931, 8.416, 22.068], [0.077, 9.623, 20.205], [8.838, 0.381, 19.707], [5.43, 3.165, 22.064], [0.188, 5.65, 23.839], [1.927, 1.691, 23.45], [10.492, 3.73, 15.733], [5.391, 0.735, 19.772], [6.714, 8.601, 18.508], [5.869, 10.38, 18.05], [0.182, 9.531, 22.344], [0.175, 0.396, 23.819], [8.933, 6.948, 23.464], [0.588, 5.605, 16.403], [7.18, 4.284, 22.361], [3.706, 4.956, 20.002], [3.678, 2.839, 23.879], [0.185, 8.094, 23.878], [7.048, 4.725, 15.155], [1.996, 10.233, 16.353], [3.364, 2.857, 17.147], [2.824, 5.983, 13.082], [7.216, 1.709, 20.127], [8.938, 3.976, 14.084], [7.624, 0.392, 16.091], [2.551, 8.227, 13.159], [8.896, 4.057, 18.254], [4.484, 6.965, 14.218], [9.589, 6.436, 17.725], [6.906, 8.217, 16.559], [7.904, 6.407, 16.347], [2.412, 1.277, 18.168], [3.893, 6.998, 16.589], [0.065, 1.053, 16.662], [0.498, 8.058, 14.108], [5.028, 7.433, 18.802], [3.711, 9.233, 15.338]]}, "structure_after_r2SCAN": {"cell_angstrom": [10.5, 10.5, 29.0], "elements": "Si O O Si O O O O O O O O O O Si O O O O Si O Si O Si O O O Si O O Si O Si Si O O O O O Si O O Si Si Si Si Si O O O O O O Si Si O O O Si Si Si Si O O O O O O Si Si O O O O O Hf O O Hf Hf O O O Hf Hf O Hf O Hf O O Hf O O O O O O O O O O Hf Hf O Hf O Hf Hf Hf O O Hf O O O O O O O O Hf O O O O O O Hf O O Hf O Hf Hf O Hf O Hf Hf Hf O O O O Dy Dy Dy O Dy Sr O O O O O Dy O Sr O Dy O O", "tags": "0110000011001011011111110101001001100110111010111110011011000011000001101222211212122212221112222212212111211111211122111211212112221111222121221111111111111111111", "positions_angstrom": [[5.218, 5.362, 7.88], [0.788, 6.244, 11.97], [8.639, 3.674, 9.261], [4.324, 3.213, 5.991], [1.137, 1.319, 5.807], [6.629, 0.207, 6.01], [0.399, 10.289, 7.961], [4.559, 6.758, 7.321], [2.81, 3.023, 10.06], [1.957, 1.405, 11.923], [2.836, 3.386, 5.35], [2.194, 7.564, 6.537], [0.759, 8.111, 9.869], [7.838, 1.337, 8.127], [1.431, 3.122, 9.223], [9.398, 6.185, 10.001], [4.456, 1.588, 6.12], [9.006, 9.331, 9.579], [6.262, 7.035, 11.584], [5.413, 3.952, 15.793], [5.607, 5.654, 9.402], [4.347, 9.875, 9.293], [3.424, 0.412, 10.087], [6.0, 2.858, 10.948], [0.028, 6.51, 5.389], [7.429, 9.472, 11.802], [10.154, 7.907, 7.542], [-0.021, 7.061, 10.885], [5.563, 3.87, 5.115], [4.366, 4.037, 7.414], [0.357, 1.596, 11.497], [4.326, 9.26, 6.169], [7.028, 4.199, 5.817], [9.641, 4.925, 9.003], [9.893, 0.271, 11.554], [3.38, 8.829, 8.533], [7.637, 2.713, 6.025], [5.343, 9.12, 10.292], [4.686, 2.164, 11.606], [1.472, 2.885, 6.086], [4.023, 5.477, 11.422], [9.609, 8.144, 11.842], [6.008, 8.647, 11.68], [0.607, 7.782, 6.219], [3.843, 8.334, 13.824], [0.201, 0.11, 6.34], [8.934, 9.516, 11.2], [6.358, 4.325, 11.588], [3.877, 4.233, 15.424], [5.709, 2.419, 16.243], [5.058, 9.06, 12.937], [1.792, 2.91, 7.677], [9.182, 0.542, 6.028], [5.523, 5.683, 11.019], [7.599, 2.439, 9.28], [9.522, 5.233, 7.438], [6.025, 2.96, 9.297], [0.41, 2.05, 9.929], [10.381, 8.952, 8.774], [7.81, 1.194, 6.525], [5.103, 0.162, 6.562], [3.623, 8.076, 7.108], [0.685, 4.543, 9.344], [7.428, 1.984, 10.896], [5.194, 0.178, 8.169], [0.514, 9.245, 5.505], [6.644, 5.122, 7.112], [0.252, 3.848, 5.613], [9.777, 5.136, 5.851], [3.231, 1.735, 10.962], [-0.202, 2.633, 12.608], [8.309, 4.967, 5.129], [-0.397, 1.308, 19.212], [4.901, 8.115, 21.693], [4.902, 5.396, 21.509], [1.404, 6.651, 23.09], [1.403, 5.397, 21.509], [4.52, 2.266, 18.6], [8.512, 5.35, 19.32], [4.899, 1.395, 23.082], [6.621, 4.183, 19.826], [3.149, 0.102, 23.447], [1.366, 9.018, 18.025], [6.65, 9.233, 21.979], [-0.349, 3.988, 21.996], [1.398, 2.87, 21.7], [-0.357, 7.983, 18.033], [6.647, 2.543, 23.516], [8.398, 1.396, 23.084], [8.4, 2.874, 21.703], [1.258, 6.323, 17.636], [-0.04, 1.46, 14.516], [7.965, 1.358, 17.639], [6.65, 7.797, 23.512], [1.394, 0.147, 21.495], [8.405, 5.402, 21.515], [8.397, 0.148, 21.496], [1.403, 8.118, 21.692], [8.396, 1.707, 14.32], [-0.352, 2.542, 23.518], [4.899, 0.145, 21.494], [5.658, 4.777, 17.277], [3.15, 3.985, 21.989], [1.325, -0.023, 19.368], [-0.367, 4.059, 19.861], [5.068, 5.53, 19.344], [3.152, 7.799, 23.511], [1.202, 5.2, 19.286], [6.548, 2.744, 18.23], [9.839, 2.427, 17.58], [8.322, 9.063, 17.973], [-0.355, 6.607, 19.605], [4.902, 6.649, 23.091], [0.997, 3.823, 17.576], [1.466, 6.002, 14.841], [3.198, 9.841, 19.905], [6.647, 0.101, 23.451], [3.154, 5.354, 23.464], [6.568, 9.436, 19.896], [0.026, 8.086, 16.003], [1.891, 1.724, 15.251], [3.152, 9.234, 21.975], [6.94, 6.614, 19.096], [9.15, 5.886, 14.597], [6.652, 5.354, 23.469], [0.414, 10.076, 14.129], [8.402, 8.12, 21.701], [-0.426, 9.36, 19.845], [8.339, 0.133, 19.339], [4.901, 2.87, 21.697], [-0.341, 5.355, 23.472], [1.397, 1.395, 23.083], [9.98, 3.496, 15.472], [4.865, 0.459, 19.409], [6.249, 8.355, 18.146], [5.369, 10.128, 17.69], [-0.348, 9.236, 21.977], [-0.354, 0.101, 23.452], [8.404, 6.652, 23.097], [0.104, 5.386, 16.084], [6.65, 3.988, 21.994], [3.186, 4.706, 19.583], [3.148, 2.543, 23.512], [-0.344, 7.798, 23.511], [6.597, 4.453, 14.797], [1.645, 10.086, 16.089], [2.895, 2.718, 16.894], [2.744, 5.755, 13.055], [6.702, 1.441, 19.752], [8.504, 3.735, 13.762], [7.005, 0.197, 15.696], [2.463, 8.022, 13.001], [8.325, 3.843, 17.882], [4.33, 6.822, 14.172], [9.081, 6.197, 17.359], [6.475, 8.013, 16.199], [7.435, 6.183, 15.931], [2.073, 1.028, 17.892], [3.361, 6.834, 16.43], [-0.338, 0.847, 16.407], [0.329, 7.857, 13.872], [4.544, 7.22, 18.504], [3.432, 9.095, 15.195]]}, "notes_on_the_results": {"known_limit": "Where our DFT code holds a lanthanide's 4f shell in the core, it uses pslibrary's PAW files with an added f projector. That projector was set by agreement with VASP, so a repeat in VASP isn't wholly independent. "}, "run_times": ["melt and quench of 2 cells with the learned potential PET-MAD, 64 runs (163 atoms): 3,008 to 5,317 s each on 4 vCPUs (AMD EPYC, Intel Xeon).", "r²SCAN relaxation in our DFT code, 128 runs (163 atoms): 132 to 800 s each on 16 vCPUs (AMD EPYC, Intel Xeon).", "HSE06 single point in our DFT code, 4 runs (163 atoms): 485 to 1,202 s each on 16 vCPUs (AMD EPYC, Intel Xeon)."]}